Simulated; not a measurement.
{"series": "Core levels of the products of the adsorption of the methylchlorosilanes on bare NiAl(110)", "what_changes": "the number of Cl", "about": "These values are gathered from the members' own records, and the series may have further members that aren't given here. A pair of members is compared in the methods that have both. The methods disagree on it if two put it in opposite orders, each by more than any stated margin, and it's otherwise too close to tell if one is within that margin. Signs are counted likewise. A percentage is null where the mean size is within the margin. Agreement between methods doesn't show that they're right.", "quantities": [{"quantity": "Si 2p3/2 binding energy from the Fermi level, in eV", "methods_and_checks": ["Plane-wave PAW DFT in VASP 6.6.1, as the difference of total energies with and without a core hole, corrected on a surface for the hole's periodic images. Each functional takes the same structure, which r²SCAN+rVV10 in our DFT code relaxed, mostly from a learned potential's proposal. Each element's binding energies are tied to one measured line, so the functionals' agreement on their size shows little, and it's their changes between members that test them. The runs have a frozen core, and on our test molecules r²SCAN's 2p shifts of Al, Si, P and S were on average 6 to 7% larger than all-electron PySCF's, by up to 0.6 eV, and some metals' were off by as large a share or more. A small shift whose initial- and final-state parts nearly cancel can be off by a larger one. A member with unlike atoms of an element gives the sort that its note names. Unless the quantity names an element, that atom can be of another element from one member to the next, as the one that binds comes first. Outside metals each face has its own zero, its vacuum level, so a change of binding energy between faces includes that of their potentials, and spectra wouldn't show it as it stands. Members can differ in their site and coverage, and their own records have the known errors."], "members": [{"member": "SiMe2Cl2", "note": "2p3/2 of Si in C2H6ClSi, bonded to 2 C and Cl, and to Ni of the surface; its sort is unchecked against measurements", "r²SCAN": 100.29, "RPBE": 100.31, "PBEsol": 100.35}, {"member": "SiMeCl3", "note": "2p3/2 of Si in CH3Cl2Si, bonded to C and 2 Cl, and to Ni of the surface; its sort is unchecked against measurements", "r²SCAN": 101.07, "RPBE": 101.03, "PBEsol": 101.07}, {"member": "SiCl4", "note": "2p3/2 of Si in Cl3Si, bonded to 3 Cl, and to Ni of the surface; its sort is unchecked against measurements", "r²SCAN": 101.62, "RPBE": 101.54, "PBEsol": 101.57}], "agreement": {"margin": 0.1, "all methods": {"on_each_member's_sign": {"agree": 3, "disagree": 0}, "on_each_pair's_order": {"agree": 3, "disagree": 0}}, "RPBE against r²SCAN": {"on_each_member's_sign": {"agree": 3, "disagree": 0}, "on_each_pair's_order": {"agree": 3, "disagree": 0}, "mean_difference": -0.0333, "mean_absolute_difference_as_percent_of_the_mean_size": 0.0, "mean_absolute_difference_in_changes_between_members_as_percent_of_their_mean_size": 7.5}, "PBEsol against r²SCAN": {"on_each_member's_sign": {"agree": 3, "disagree": 0}, "on_each_pair's_order": {"agree": 3, "disagree": 0}, "mean_difference": 0.00333, "mean_absolute_difference_as_percent_of_the_mean_size": 0.0, "mean_absolute_difference_in_changes_between_members_as_percent_of_their_mean_size": 8.3}}}, {"quantity": "shift of the named atom's line from the free molecule's, in eV", "methods_and_checks": ["Plane-wave PAW DFT in VASP 6.6.1, as the difference of total energies with and without a core hole, corrected on a surface for the hole's periodic images. Each functional takes the same structure, which r²SCAN+rVV10 in our DFT code relaxed, mostly from a learned potential's proposal. Each element's binding energies are tied to one measured line, so the functionals' agreement on their size shows little, and it's their changes between members that test them. The runs have a frozen core, and on our test molecules r²SCAN's 2p shifts of Al, Si, P and S were on average 6 to 7% larger than all-electron PySCF's, by up to 0.6 eV, and some metals' were off by as large a share or more. A small shift whose initial- and final-state parts nearly cancel can be off by a larger one. A member with unlike atoms of an element gives the sort that its note names. Unless the quantity names an element, that atom can be of another element from one member to the next, as the one that binds comes first. Outside metals each face has its own zero, its vacuum level, so a change of binding energy between faces includes that of their potentials, and spectra wouldn't show it as it stands. Members can differ in their site and coverage, and their own records have the known errors."], "members": [{"member": "SiMe2Cl2", "note": "2p3/2 of Si in C2H6ClSi, bonded to 2 C and Cl, and to Ni of the surface; counted from free SiMe2Cl2's Si bonded to 2 C and 2 Cl; its sort is unchecked against measurements", "r²SCAN": -2.94, "RPBE": -2.98, "PBEsol": -2.82}, {"member": "SiMeCl3", "note": "2p3/2 of Si in CH3Cl2Si, bonded to C and 2 Cl, and to Ni of the surface; counted from free SiMeCl3's Si bonded to C and 3 Cl; its sort is unchecked against measurements", "r²SCAN": -3.26, "RPBE": -3.28, "PBEsol": -3.13}, {"member": "SiCl4", "note": "2p3/2 of Si in Cl3Si, bonded to 3 Cl, and to Ni of the surface; counted from free SiCl4's Si bonded to 4 Cl; its sort is unchecked against measurements", "r²SCAN": -3.75, "RPBE": -3.76, "PBEsol": -3.61}], "agreement": {"margin": 0.1, "all methods": {"on_each_member's_sign": {"agree": 3, "disagree": 0}, "on_each_pair's_order": {"agree": 3, "disagree": 0}}, "RPBE against r²SCAN": {"on_each_member's_sign": {"agree": 3, "disagree": 0}, "on_each_pair's_order": {"agree": 3, "disagree": 0}, "mean_difference": -0.0233, "mean_absolute_difference_as_percent_of_the_mean_size": 0.7, "mean_absolute_difference_in_changes_between_members_as_percent_of_their_mean_size": 3.7}, "PBEsol against r²SCAN": {"on_each_member's_sign": {"agree": 3, "disagree": 0}, "on_each_pair's_order": {"agree": 3, "disagree": 0}, "mean_difference": 0.13, "mean_absolute_difference_as_percent_of_the_mean_size": 3.9, "mean_absolute_difference_in_changes_between_members_as_percent_of_their_mean_size": 2.5}}}, {"quantity": "Cl 2p3/2 binding energy from the Fermi level, in eV", "methods_and_checks": ["Plane-wave PAW DFT in VASP 6.6.1, as the difference of total energies with and without a core hole, corrected on a surface for the hole's periodic images. Each functional takes the same structure, which r²SCAN+rVV10 in our DFT code relaxed, mostly from a learned potential's proposal. Each element's binding energies are tied to one measured line, so the functionals' agreement on their size shows little, and it's their changes between members that test them. The runs have a frozen core, and on our test molecules r²SCAN's 2p shifts of Al, Si, P and S were on average 6 to 7% larger than all-electron PySCF's, by up to 0.6 eV, and some metals' were off by as large a share or more. A small shift whose initial- and final-state parts nearly cancel can be off by a larger one. A member with unlike atoms of an element gives the sort that its note names. Unless the quantity names an element, that atom can be of another element from one member to the next, as the one that binds comes first. Outside metals each face has its own zero, its vacuum level, so a change of binding energy between faces includes that of their potentials, and spectra wouldn't show it as it stands. Members can differ in their site and coverage, and their own records have the known errors."], "members": [{"member": "SiMe2Cl2", "note": "2p3/2 of Cl, bonded to Al and Ni of the surface; its sort is unchecked against measurements", "r²SCAN": 198.55, "RPBE": 198.57, "PBEsol": 198.62}, {"member": "SiMeCl3", "note": "2p3/2 of Cl, bonded to Al and 2 Ni of the surface; its sort is unchecked against measurements", "r²SCAN": 198.9, "RPBE": 198.92, "PBEsol": 198.97}, {"member": "SiCl4", "note": "2p3/2 of Cl, bonded to Al and 2 Ni of the surface; its sort is unchecked against measurements", "r²SCAN": 198.88, "RPBE": 198.9, "PBEsol": 198.95}], "agreement": {"margin": 0.1, "all methods": {"on_each_member's_sign": {"agree": 3, "disagree": 0}, "on_each_pair's_order": {"agree": 2, "disagree": 0, "too_close_to_tell": 1}}, "RPBE against r²SCAN": {"on_each_member's_sign": {"agree": 3, "disagree": 0}, "on_each_pair's_order": {"agree": 2, "disagree": 0, "too_close_to_tell": 1}, "mean_difference": 0.02, "mean_absolute_difference_as_percent_of_the_mean_size": 0.0, "mean_absolute_difference_in_changes_between_members_as_percent_of_their_mean_size": 0.0}, "PBEsol against r²SCAN": {"on_each_member's_sign": {"agree": 3, "disagree": 0}, "on_each_pair's_order": {"agree": 2, "disagree": 0, "too_close_to_tell": 1}, "mean_difference": 0.07, "mean_absolute_difference_as_percent_of_the_mean_size": 0.0, "mean_absolute_difference_in_changes_between_members_as_percent_of_their_mean_size": 0.0}}}, {"quantity": "C 1s binding energy from the Fermi level, in eV", "methods_and_checks": ["Plane-wave PAW DFT in VASP 6.6.1, as the difference of total energies with and without a core hole, corrected on a surface for the hole's periodic images. Each functional takes the same structure, which r²SCAN+rVV10 in our DFT code relaxed, mostly from a learned potential's proposal. Each element's binding energies are tied to one measured line, so the functionals' agreement on their size shows little, and it's their changes between members that test them. The runs have a frozen core, and on our test molecules r²SCAN's 2p shifts of Al, Si, P and S were on average 6 to 7% larger than all-electron PySCF's, by up to 0.6 eV, and some metals' were off by as large a share or more. A small shift whose initial- and final-state parts nearly cancel can be off by a larger one. A member with unlike atoms of an element gives the sort that its note names. Unless the quantity names an element, that atom can be of another element from one member to the next, as the one that binds comes first. Outside metals each face has its own zero, its vacuum level, so a change of binding energy between faces includes that of their potentials, and spectra wouldn't show it as it stands. Members can differ in their site and coverage, and their own records have the known errors."], "members": [{"member": "SiMe2Cl2", "note": "1s of C in C2H6ClSi, bonded to 3 H and Si; its sort is unchecked against measurements", "r²SCAN": 283.76, "RPBE": 283.82, "PBEsol": 283.82}, {"member": "SiMeCl3", "note": "1s of C in CH3Cl2Si, bonded to 3 H and Si; its sort is unchecked against measurements", "r²SCAN": 283.99, "RPBE": 284.04, "PBEsol": 284.04}], "agreement": {"margin": 0.1, "all methods": {"on_each_member's_sign": {"agree": 2, "disagree": 0}, "on_each_pair's_order": {"agree": 1, "disagree": 0}}, "RPBE against r²SCAN": {"on_each_member's_sign": {"agree": 2, "disagree": 0}, "on_each_pair's_order": {"agree": 1, "disagree": 0}, "mean_difference": 0.055, "mean_absolute_difference_as_percent_of_the_mean_size": 0.0, "mean_absolute_difference_in_changes_between_members_as_percent_of_their_mean_size": 4.3}, "PBEsol against r²SCAN": {"on_each_member's_sign": {"agree": 2, "disagree": 0}, "on_each_pair's_order": {"agree": 1, "disagree": 0}, "mean_difference": 0.055, "mean_absolute_difference_as_percent_of_the_mean_size": 0.0, "mean_absolute_difference_in_changes_between_members_as_percent_of_their_mean_size": 4.3}}}, {"quantity": "shift from the substrate's own line, of a surface atom that the species has changed, in eV", "methods_and_checks": ["Plane-wave PAW DFT in VASP 6.6.1, as the difference of total energies with and without a core hole, corrected on a surface for the hole's periodic images. Each functional takes the same structure, which r²SCAN+rVV10 in our DFT code relaxed, mostly from a learned potential's proposal. Each element's binding energies are tied to one measured line, so the functionals' agreement on their size shows little, and it's their changes between members that test them. The runs have a frozen core, and on our test molecules r²SCAN's 2p shifts of Al, Si, P and S were on average 6 to 7% larger than all-electron PySCF's, by up to 0.6 eV, and some metals' were off by as large a share or more. A small shift whose initial- and final-state parts nearly cancel can be off by a larger one. A member with unlike atoms of an element gives the sort that its note names. Unless the quantity names an element, that atom can be of another element from one member to the next, as the one that binds comes first. Outside metals each face has its own zero, its vacuum level, so a change of binding energy between faces includes that of their potentials, and spectra wouldn't show it as it stands. Members can differ in their site and coverage, and their own records have the known errors."], "members": [{"member": "SiMe2Cl2", "note": "2p3/2 of surface Ni bonded to 6 Al and 4 Ni, and to Si of the species; its sort is unchecked against measurements", "r²SCAN": 0.55, "RPBE": 0.49, "PBEsol": 0.46}, {"member": "SiMeCl3", "note": "2p3/2 of surface Ni bonded to 6 Al and 4 Ni, and to Si of the species; its sort is unchecked against measurements", "r²SCAN": 0.68, "RPBE": 0.61, "PBEsol": 0.58}, {"member": "SiCl4", "note": "2p3/2 of surface Ni bonded to 6 Al and 4 Ni, and to Si of the species; its sort is unchecked against measurements", "r²SCAN": 0.67, "RPBE": 0.6, "PBEsol": 0.57}], "agreement": {"margin": 0.1, "all methods": {"on_each_member's_sign": {"agree": 3, "disagree": 0}, "on_each_pair's_order": {"agree": 2, "disagree": 0, "too_close_to_tell": 1}}, "RPBE against r²SCAN": {"on_each_member's_sign": {"agree": 3, "disagree": 0}, "on_each_pair's_order": {"agree": 2, "disagree": 0, "too_close_to_tell": 1}, "mean_difference": -0.0667, "mean_absolute_difference_as_percent_of_the_mean_size": 10.5, "mean_absolute_difference_in_changes_between_members_as_percent_of_their_mean_size": null}, "PBEsol against r²SCAN": {"on_each_member's_sign": {"agree": 3, "disagree": 0}, "on_each_pair's_order": {"agree": 2, "disagree": 0, "too_close_to_tell": 1}, "mean_difference": -0.0967, "mean_absolute_difference_as_percent_of_the_mean_size": 15.3, "mean_absolute_difference_in_changes_between_members_as_percent_of_their_mean_size": null}}}]}